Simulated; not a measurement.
{"step": "CH2CCHCC* → CHCCHCC* + H*", "face": "NiAl(100)", "about": "Part of a network of reactions for the thermal atomic layer deposition of NiAl on itself. The slab was cut from the crystal at rev-vdW-DF2's lattice (a = 2.881 Å), and is 8.6 Å thick, with its lowest 57% of atoms held and Al outermost. In rev-vdW-DF2 its surface energy is 26% above that of the lowest face that was tried, (110), at chemical potentials midway between those of the film's equilibria with its two neighbouring solids. In rev-vdW-DF2's tests of this slab with Cl, CO and an adatom, a finer k-mesh than the energies' moved an energy of adsorption by up to 0.02 eV (1.4%), a wider cell (where the site was the same) by 0.007 eV (0.4%), and more held layers by 0.03 eV (1.9%), where the percentages are of those energies' mean size.", "method": "Plane-wave PAW DFT in our DFT code. rev-vdW-DF2 made the structures and vibrations, from starts that learned potentials proposed, and r²SCAN+rVV10, optB88-vdW and RPBE are single points on those structures. optB88-vdW is close kin to rev-vdW-DF2, so their agreement shows little, and RPBE has no dispersion, so it binds large fragments too weakly. A star marks what is adsorbed. Each fragment is alone in its cell on a clean face, where a film that grows is crowded and rough. Energies are electronic, with no zero-point energy unless they say so. The slab is Al48Ni36, with its lowest 48 atoms held, in a cell of 1.00 nm² by 25 Å, with a dipole correction. Its k-mesh is 2×2 shifted for structures and 3×3 shifted for energies, which are extrapolated from a Gaussian smearing of 0.2 eV. Each energy had a search for lower electronic states. rev-vdW-DF2's also tested for a magnet, and the other methods have spin only where it found one. Wavenumbers are with the slab held still, so by the reduced mass the stretch of a bond to one of its atoms is too low, by up to about half where that atom is much the lighter. Reactants and products are each at their lowest found, and apart, from runs that aren't among those timed here. Atoms count as bonded within 1.22 times the sum of their covalent radii plus 0.1 Å, and hollows of different stacking aren't told apart.", "search": "The learned potential PET-MAD began 18 scans and 40 guesses with the bonds half made, and refined the lowest, which it also tried at 24 other places. Another learned potential climbed from 32 copies of the lowest tops. DFT tried 3 of the lowest paths, and a lower one may exist. Moves between sites and conformers are taken to be faster than the step. One calculator jumped between all these structures, which is the likely cause of any warning on its trajectory's energy.", "known_errors": ["Against 15 barriers of small molecules on Ru, Rh, Ir and NiAl, derived from measurements (three are those of functionals that match molecular beams, one of them RPBE), the mean absolute error was 0.41 eV (46% of the mean size) in rev-vdW-DF2, 0.50 (55%) in r²SCAN+rVV10, 0.35 (39%) in optB88-vdW and 0.16 (18%) in RPBE. On average rev-vdW-DF2 put the 7 from the gas 0.56 eV (77%) too low, the 5 splittings on the surface 0.29 eV (31%) too low and the 3 recombinations 0.28 eV (22%) too high. In rev-vdW-DF2, 29 differences between them of over 0.2 eV (0.87 on average) were 58% off, and 86% had the right sign. So rev-vdW-DF2 missed our pass mark (0.2 eV and 25%, with differences under 50% off and 85% right in sign). RPBE met it. Trends between faces are barely tested. No measured case had a halogen, a precursor or a large ligand, or was on Mo or a silicide.", "A random 162 steps were searched again on PET-MAD alone, about three times as hard and from another seed. In rev-vdW-DF2 its top was over 0.1 eV lower (about 14% of a typical barrier) in 24, and that much higher in 11. Only 10 of the lower ones were converged saddles that lead to the products, and those were at most 0.5 eV lower.", "As a test of the program alone, VASP made r²SCAN+rVV10 single points on the same structures for 1099 steps of smaller fragments without spin. Its barriers differed from our DFT code's by a mean 0.004 eV (0.6% of their mean size), and by at most 0.03."], "outcome": "The top is a saddle that was converged on DFT's forces, with a negative curvature along its mode. DFT relaxations from its two sides gave the structures before and after it. Those could stop at 0.05 eV/Å, so either may be a shelf and no true minimum.", "top_above_the_reactants_eV": {"rev-vdW-DF2": 0.89, "r²SCAN+rVV10": 1.0, "optB88-vdW": 0.8, "RPBE": 0.8, "range": "0.20 eV, 23% of their mean size (0.20 eV without RPBE)"}, "reaction_energy_eV": {"rev-vdW-DF2": -0.27, "r²SCAN+rVV10": -0.25, "optB88-vdW": -0.39, "RPBE": -0.39, "range": "0.14 eV, 43% of their mean size (0.14 eV without RPBE)", "signs": "agree"}, "rates": {"about": "By transition-state theory, at kT/h over the highest in free energy of the top and the two sides, with no tunnelling, diffusion or count of equivalent paths. Where two fragments meet, a constant is per site, and is to be multiplied by both coverages. The adsorbate's atoms vibrate harmonically on a rigid slab, with imaginary modes and those under 50 cm⁻¹ raised to that, which understates the entropy of what is loosely bound.", "°C": [200, 300, 400], "forward": {"rev-vdW-DF2_zero_point_change_to_the_top_eV": -0.16, "rev-vdW-DF2_prefactor_over_the_top_at_300_°C_per_s": "2.7e+13", "log10_rate_constant_per_s": {"rev-vdW-DF2": [5.6, 7.0, 8.0], "r²SCAN+rVV10": [4.4, 6.1, 7.2], "optB88-vdW": [6.5, 7.8, 8.7], "RPBE": [6.5, 7.8, 8.7], "range": [2.1, 1.7, 1.5], "range_without_RPBE": [2.1, 1.7, 1.5]}}, "backward": {"rev-vdW-DF2_zero_point_change_to_the_top_eV": -0.02, "rev-vdW-DF2_prefactor_over_the_top_at_300_°C_per_s": "5.1e+12", "log10_rate_constant_per_s": {"rev-vdW-DF2": [0.5, 2.7, 4.2], "r²SCAN+rVV10": [-0.4, 1.9, 3.5], "optB88-vdW": [0.2, 2.4, 3.9], "RPBE": [0.2, 2.4, 3.9], "range": [0.9, 0.8, 0.7], "range_without_RPBE": [0.9, 0.8, 0.7]}}}, "in_rev-vdW-DF2": {"apart": {"CH2CCHCC*": "C to 2 Al (×3); C to 1 Al (×2)", "CHCCHCC*": "C to 2 Al (×3)", "H*": "H to 1 Al"}, "along_the_path": {"before": {"eV_against_the_top_on_the_structures_mesh": -0.59, "parting_C6–H7_Å": 1.11, "bonded": "C to 2 Al (×2); C to 1 Al"}, "top": {"eV_against_the_top_on_the_structures_mesh": 0.0, "parting_C6–H7_Å": 1.7, "bonded": "C to 2 Al (×2); C to 1 Al; H to 1 Al"}, "after": {"eV_against_the_top_on_the_structures_mesh": -0.42, "parting_C6–H7_Å": 3.01, "bonded": "C to 2 Al (×3); H to 1 Al"}}, "at_the_top": {"bonds_to_the_slab_Å": {"C1–Al(s)": [2.02, 2.02], "C5–Al(s)": [2.06, 2.16], "C6–Al(s)": [2.05], "H7–Al(s)": [1.68]}, "own_bonds_Å": {"C1–C2": 1.28, "C2–C3": 1.35, "C3–H4": 1.09, "C3–C5": 1.46, "C5–C6": 1.44, "C6–H8": 1.1}, "bader_charge_e": -3.53, "bader_charges_e": {"C1": -1.09, "C2": -0.34, "C3": 0.01, "H4": 0.04, "C5": -1.0, "C6": -0.69, "H7": -0.51, "H8": 0.04}, "work_function_eV": {"clean": 4.22, "with_it": 4.3}, "largest_move_of_a_slab_atom_Å": 0.27, "wavenumbers_cm-1": "835i 125 166 215 271 309 337 385 396 517 551 588 690 727 895 981 1095 1109 1196 1302 1554 1790 2935 3037", "structure_Å": "C1 0.00 0.00 1.55; C2 0.88 -0.51 2.34; C3 1.98 -1.23 2.66; H4 2.36 -1.35 3.68; C5 2.59 -1.91 1.52; C6 3.65 -2.88 1.63; H7 5.16 -2.11 1.69; H8 3.90 -3.22 2.66; Al(s) 0.47 1.33 0.11; Al(s) -1.05 -0.96 0.12; Al(s) 2.92 -0.44 -0.03; Al(s) 1.43 -2.61 -0.04; Al(s) 3.80 -4.18 0.05; Al(s) 5.41 -1.91 0.04"}}, "run_times": ["a search for a fragment's poses with the learned potential PET-MAD (92 atoms): 491 s on 16 vCPUs (AMD EPYC).", "a search for a step's saddles with the learned potential PET-MAD (92 atoms): 1,054 s on 16 vCPUs (AMD EPYC).", "rev-vdW-DF2 search for a saddle and its ends in our DFT code, with the learned potential PET-MAD choosing the steps (92 atoms): 1,776 s on 16 vCPUs (Intel Xeon).", "rev-vdW-DF2 relaxation of a slab in our DFT code (84 atoms): 53 s on 16 vCPUs (Intel Xeon).", "rev-vdW-DF2 single point on a slab in our DFT code, with a search for lower electronic states, 3 runs (84 to 92 atoms): 25 to 516 s each on 16 vCPUs (AMD EPYC, Intel Xeon).", "r²SCAN+rVV10 single point on a slab in our DFT code, with a search for lower electronic states, 2 runs (84 to 92 atoms): 102 to 214 s each on 16 vCPUs (AMD EPYC, Intel Xeon).", "optB88-vdW single point on a slab in our DFT code, with a search for lower electronic states, 2 runs (84 to 92 atoms): 37 to 134 s each on 16 vCPUs (AMD EPYC, Intel Xeon).", "RPBE single point on a slab in our DFT code, with a search for lower electronic states, 2 runs (84 to 92 atoms): 36 to 58 s each on 16 vCPUs (AMD EPYC, Intel Xeon).", "searches for saddles and their ends with a learned potential, and not DFT (92 atoms): 27 s on one shared H100.", "rev-vdW-DF2 force constants of an adsorbate by finite differences in our DFT code, 2 runs (92 atoms): 289 to 521 s each on 16 vCPUs (AMD EPYC, Intel Xeon)."]}